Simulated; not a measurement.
{"formula": "Ge2B2O5", "space_group": "P1", "property": "band gap under pressure", "method": {"name": "r²SCAN, from cells of slightly less and more volume with the shape and atoms relaxed, at 0 K", "program": "dft", "known_error": "In our tests of r²SCAN on nine mostly stiff crystals without moments, the gap's dE/d ln V was on average 1.0 eV from the measured one and its dE/dP 7 meV per GPa, though a soft crystal's error per GPa can be many times that."}, "notes": ["The remaining notes are on the crystal's structure and ground state.", "The gap in r²SCAN is typically 20 to 30% too narrow, by our tests."], "values": {"gap_slope_with_pressure_meV_per_GPa": -28.5, "gap_slope_with_log_volume_eV": 1.34, "least_direct_gap_slope_with_log_volume_eV": 1.72, "hydrostatic_bulk_modulus_GPa": 47.0}, "structure": {"cell": {"a": 6.598, "b": 7.088, "c": 7.686, "alpha": 76.7, "beta": 77.34, "gamma": 72.99}, "sites": [["Ge", "1a", 0, 0, 0], ["Ge", "1a", 0.0089, 0.0048, 0.5608], ["Ge", "1a", 0.1964, 0.4767, 0.3283], ["Ge", "1a", 0.5742, 0.9686, 0.8607], ["Ge", "1a", 0.6972, 0.4609, 0.6096], ["Ge", "1a", 0.7679, 0.4244, 0.1838], ["B", "1a", 0.0496, 0.6087, 0.7993], ["B", "1a", 0.1962, 0.2749, 0.699], ["B", "1a", 0.2046, 0.3166, 0.0078], ["B", "1a", 0.5095, 0.8182, 0.4039], ["B", "1a", 0.5388, 0.1186, 0.1699], ["B", "1a", 0.5529, 0.1175, 0.4889], ["O", "1a", 0.0129, 0.235, 0.0799], ["O", "1a", 0.0551, 0.1361, 0.7403], ["O", "1a", 0.0743, 0.4855, 0.6781], ["O", "1a", 0.1238, 0.5327, 0.96], ["O", "1a", 0.3227, 0.229, 0.8467], ["O", "1a", 0.3331, 0.2558, 0.521], ["O", "1a", 0.3383, 0.2793, 0.1468], ["O", "1a", 0.4924, 0.9245, 0.2339], ["O", "1a", 0.5086, 0.62, 0.4498], ["O", "1a", 0.542, 0.9111, 0.531], ["O", "1a", 0.6438, 0.1731, 0.2977], ["O", "1a", 0.6868, 0.1083, 0.9946], ["O", "1a", 0.686, 0.139, 0.6125], ["O", "1a", 0.9134, 0.4036, 0.3877], ["O", "1a", 0.9455, 0.8077, 0.7632]], "relaxed_in": "r²SCAN", "starting_structure": "a guess, made by putting other elements into another crystal's structure, and relaxing or resizing it with learned potentials"}, "ground_state": {"method": "r²SCAN", "program": "dft", "energy_above_hull_meV_per_atom": 100, "band_gap_eV": 3.62, "magnetic_order": "none"}, "notes_on_the_results": {"notes": ["With 2% less and more volume (steps of 0.02 in ln V), and the shape and atoms relaxed, the pressure changes by +0.99 and −0.89 GPa, which is a bulk modulus of 47.0 GPa. Each 1% of volume changes a by 0.25%, b by 0.54% and c by 0.23%, and the angles too.", "The r²SCAN gap changes by −28 meV when squeezed and by +26 meV when stretched, so dE/d ln V is 1.34 eV and dE/dP is −28.5 meV per GPa.", "The least direct gap changes by −36 meV when squeezed and by +33 meV when stretched, so its dE/d ln V is 1.72 eV and its dE/dP is −36.6 meV per GPa."]}, "run_times": {"this_property": ["r²SCAN relaxation in a fixed cell, 11 runs (27 atoms, 120 k-points): from 51 s (5 steps) to 98 s (7 steps) on 16 vCPUs (AMD EPYC), summing to 14 min.", "r²SCAN single point with band energies, 3 runs (27 atoms, 36 k-points): from 12 s (bands at 38 k-points) to 20 s (bands at 69 k-points) on 16 vCPUs (AMD EPYC), summing to 48 s.", "Together these used 3.8 vCPU-hours."]}}